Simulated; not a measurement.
{"formula": "Ni5RuGa6", "space_group": "Cmmm", "property": "electric field gradients and quadrupole couplings", "method": {"name": "r²SCAN", "program": "our DFT code", "known_error": "In our tests on 74 crystals, 83 quadrupole couplings of various elements lay typically 10% from the measured ones, and within 25% four times in five, though small ones can be far off."}, "notes": ["The gradients are for atoms at rest. Vzz is the tensor's principal value of largest size. A coupling is the size of eQVzz/h, for the isotope's tabulated quadrupole moment Q (Stone, IAEA, INDC(NDS)-0833, 2021). A site's number counts its element's sites in the structure's order."], "caution": "Some of these results are doubtful; see the notes after them.", "structure": {"cell": {"a": 4.145, "b": 12.492, "c": 5.672}, "sites": [["Ni", "2a", 0, 0, 0], ["Ni", "4i", 0, 0.3307, 0], ["Ni", "4j", 0, 0.3365, 0.5], ["Ru", "2d", 0, 0, 0.5], ["Ga", "4l", 0, 0.5, 0.2398], ["Ga", "8n", 0, 0.1697, 0.2482]], "relaxed_in": "r²SCAN", "starting_structure": "a calculated one from the Alexandria database"}, "values": {"sites": {"Ni1": {"Vzz_1e21_V_per_m2": -0.58, "asymmetry": 0.08, "isotope": "61Ni", "quadrupole_coupling_size_MHz": 2.27, "highest_NQR_line_MHz": 1.13}, "Ni2": {"Vzz_1e21_V_per_m2": null}, "Ni3": {"Vzz_1e21_V_per_m2": -0.27, "asymmetry": 0.68, "isotope": "61Ni", "quadrupole_coupling_size_MHz": 1.06, "highest_NQR_line_MHz": 0.572}, "Ru": {"Vzz_1e21_V_per_m2": -1.47, "asymmetry": 0.72, "isotope": "101Ru", "quadrupole_coupling_size_MHz": 16.3, "highest_NQR_line_MHz": 4.53}, "Ga1": {"Vzz_1e21_V_per_m2": -2.86, "asymmetry": 0.95, "Vzz_axis": "along a", "isotope": "69Ga", "quadrupole_coupling_size_MHz": 11.8, "highest_NQR_line_MHz": 6.75}, "Ga2": {"Vzz_1e21_V_per_m2": -3.27, "asymmetry": 0.35, "Vzz_axis": "along its bonds to Ni and Ru", "isotope": "69Ga", "quadrupole_coupling_size_MHz": 13.5, "highest_NQR_line_MHz": 6.89}}}, "ground_state": {"method": "r²SCAN", "program": "our DFT code", "energy_above_hull_meV_per_atom": 55, "magnetic_order": "none"}, "notes_on_the_results": {"notes": ["In 10²¹ V/m², Vzz comes out as +0.02 (asymmetry 0.88) at Ni2. That isn't given as a value, since it changes much with the k-points.", "By Löwdin's projections, Ga1's p orbital along the axis of Vzz holds 0.81 electrons, and the two across it 0.79 each on average; Ga2's p orbital along the axis of Vzz holds 0.82 electrons, and the two across it 0.80 each on average. These counts move charge from anions to cations, so they compare only between sites with like neighbours, and to about 0.03 electron. In our tests an imbalance of under 0.2 electron followed the gradient poorly.", "The gradient at Ni1 and Ni3 is less sure than the known error says. In our repeats of gradients over 0.3 × 10²¹ V/m² that passed our other checks, our DFT code's and VASP's sizes differed by over a quarter at 17 of 48 sites of Ni and 12 of 44 of Ir, against 4% of all others.", "At Ni1, Ni3 and Ru, a coarser mesh of k-points may change the gradient by up to a quarter, or by 0.04 × 10²¹ V/m² where it is small.", "Where the asymmetry is near 1, Vzz's sign and axis say little."]}, "run_times": {"this_property": ["Our DFT code, r²SCAN single point with electric field gradients (12 atoms, 1,200 k-points): 23 s on 16 vCPUs (Intel Xeon).", "Our DFT code, r²SCAN single point with electric field gradients (12 atoms, 576 k-points): 75 s on 4 vCPUs (Intel Xeon).", "Our DFT code, r²SCAN single point (12 atoms, 576 k-points): 81 s on 4 vCPUs (Intel Xeon).", "Together these used 17 vCPU-minutes."]}}